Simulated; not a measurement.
{"formula": "K4La3PuS8", "space_group": "R-3m", "property": "refractive index and optical absorption", "method": {"name": "r²SCAN+rVV10 by independent particles, moved to HSE06's gap, without excitons, local fields, phonons or spin–orbit coupling", "program": "dft", "known_error": "We have no test on magnets, and in our tests on 54 other crystals with direct gaps over 1.2 eV, it missed the refractive index measured below the gap by 3% on average."}, "notes": ["Spin–orbit coupling, which is left out, splits a partly filled f shell, and may change the gap and this spectrum markedly.", "The onsets share the error of HSE06's gap. We have no test on such magnets, and in our tests on four magnetic dioxides of actinides HSE06 missed the measured gap by 0.3 eV on average.", "Coordinates of k are in the reciprocal axes of the conventional cell.", "The remaining notes are on the crystal's structure and ground state.", "A partly filled 5f shell has several states in r²SCAN, and a calculation can end in one that is up to 0.1 eV per atom above the lowest, with another gap and another ranking of the magnetic orders.", "r²SCAN puts the filled 5f levels of plutonium too high and the empty ones too low, so the real gap may be much wider than r²SCAN's.", "With spin–orbit coupling a gap in r²SCAN+rVV10 is usually too narrow, so it needn't be nearer the real one than the gap without.", "r²SCAN+rVV10 can choose the wrong magnetic order, or give one to a crystal that really has none."], "caution": "Some of these results are doubtful; see the notes after them.", "values": {"refractive_index_at_long_wavelengths": 2.06, "electronic_permittivity": 4.26, "refractive_index_at_589_nm": 2.14, "refractive_index_at_589_nm_by_polarisation": {"across c": 2.19, "along c": 2.03}, "birefringence_at_long_wavelengths": 0.126, "birefringence_at_589_nm": 0.153, "abbe_number": null, "onset_of_direct_absorption_at_1_per_μm_eV": 2.92, "onset_above_band_gap_eV": 0.32, "onset_of_direct_absorption_at_10_per_μm_eV": 4.34, "direct_absorption_at_589_nm_per_μm": 0, "efficiency_of_an_ideal_solar_cell_0.5_μm_thick_by_direct_absorption_percent": 4.0}, "structure": {"cell": {"a": 8.48, "c": 21.745}, "sites": [["K", "3a", 0, 0, 0], ["K", "9e", 0.5, 0, 0], ["La", "9d", 0.5, 0, 0.5], ["Pu", "3b", 0, 0, 0.5], ["S", "6c", 0, 0, 0.2378], ["S", "18h", 0.1634, 0.8366, 0.5699]], "relaxed_in": "r²SCAN+rVV10", "starting_structure": "a calculated one from the Alexandria database"}, "ground_state": {"method": "r²SCAN+rVV10", "program": "dft", "energy_above_hull_meV_per_atom": 2, "magnetic_order": "ferromagnetic", "kind_of_order_is_decided_in_this_method": false}, "notes_on_the_results": {"notes": ["Every transition is moved up by 1.62 eV, which makes the least direct gap 2.60 eV, as in HSE06. That is also its band gap. The calculated cell is nearly 4 copies of a smaller one, whose bands it folds together, so the least direct gap here may be an indirect gap of that smaller cell.", "The transition across r²SCAN+rVV10's least direct gap, at a point near k = (0.3, 0.3, 0) in this cell's folded zone, is forbidden or nearly so: its Kane energy 2|p|²/m is under 0.01 eV. No transition at that point up to 3.0 eV higher has a mean Kane energy of 1 eV.", "Direct absorption that is under 1 per μm, but can still matter in a thick piece, begins at the least direct gap of 2.60 eV.", "Some polarisation reaches 1 per μm at 2.90 eV, but from 3.02 to 3.20 eV none does, and only at 3.45 eV do they all. By axis, it is first reached at 2.91 eV across c and 3.31 eV along c. In between, the strongest absorption falls back to 0.24 per μm, at 3.06 eV.", "Up to 10 eV, the mean ε₂, smoothed by 0.1 eV, has peaks of 1.1 at 4.4 eV, 4.6 at 5.7 eV, 5.7 at 6.4 eV and 7.1 at 8.5 eV.", "The mean index rises by 0.0641 from 656 to 486 nm, for an Abbe number of 17.7, which doesn't count, since the crystal absorbs at or near those wavelengths.", "Sunlight (AM1.5G) offers 5.0 mA/cm² above the band gap of 2.60 eV, of which a film 500 nm thick on a mirror, with no reflection at its front, absorbs 1.9. With only the radiative loss of a perfect absorber with that gap, a film's efficiency would be 4.0%. That is as uncertain as the absorption near the edge.", "The shift exceeds the gap that it corrects, so the strength of the absorption near the edge is uncertain. Where that absorption is strong, the index is uncertain too, even at long wavelengths. In a magnet one shift for all transitions is crude, and those within an ion's own shell, which colour many such crystals, are missing. Its magnetic order, with its orbitals, has less symmetry than the given structure, and so adds to any difference between polarisations. Domains, or warmth, would average that part out. With Pu, spin–orbit coupling could lower the edge by anything from almost nothing to about 1.2 eV, and no value from this spectrum is corrected for that. If p, d or f levels of Pu form a band edge, spin–orbit coupling mixes them, which can brighten a weak or forbidden transition, though not one that parity forbids, and can shrink the spread between polarisations. r²SCAN+rVV10 misplaces the f levels of La and Pu, so the transitions from or to them are unreliable.", "The order of its spins splits polarisations that the given structure makes alike, so the spread of the onsets is unsure, and the birefringence may owe something to that order.", "A weaker band lies below the main absorption, and the onset at 1 per μm may be either's.", "The remaining notes are on the crystal's structure and ground state.", "The ground state's moments on plutonium are the spins alone, without the orbital moments that spin–orbit coupling brings. The real moments on plutonium, and their order, may be quite different, or they may vanish.", "The magnetic order is undecided, since the lowest states are too close to rank with confidence."]}, "run_times": {"this_property": ["HSE06 single point with band energies, 2 runs (16 atoms, 16 k-points, bands at 7 k-points, spin-polarised): 12 to 17 min each on 16 vCPUs (Intel Xeon).", "PBEsol+U single point, 2 runs (16 atoms, 9 k-points, spin-polarised): 17 to 30 s each on 4 vCPUs (Intel Xeon).", "PBEsol+U search for the lowest filling of the orbitals (16 atoms, 9 k-points, spin-polarised, light settings): 93 s on 4 vCPUs (Intel Xeon).", "r²SCAN+rVV10 single point with independent-particle optics, 2 runs (16 atoms, 108 k-points, spin-polarised): 61 s (1 k-point for the optics, 73 empty bands) and 38 min (129 empty bands, k·p interpolation between the k-points) on 16 vCPUs.", "Together these used 18 vCPU-hours."]}}